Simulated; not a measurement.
{"series": "Ru(chd)(CO)* → Ru(CO)* + chd* (chd is 1,3-cyclohexadiene, C6H8), on the clean faces of conductors", "what_changes": "the face", "about": "These values are gathered from the members' own records, and the series may have further members that aren't given here. A pair of members is compared in the methods that have both. The methods disagree on it if two put it in opposite orders, each by more than any stated margin, and it's otherwise too close to tell if one is within that margin. Signs are counted likewise. A percentage is null where the mean size is within the margin. Agreement between methods doesn't show that they're right.", "quantities": [{"quantity": "the reaction's energy, in eV", "methods_and_checks": ["Plane-wave PAW DFT. rev-vdW-DF2 made the structures and vibrations, from starts that learned potentials proposed, and r²SCAN+rVV10, optB88-vdW and RPBE are single points on those structures. optB88-vdW is close kin to rev-vdW-DF2, so their agreement shows little, and RPBE has no dispersion, so it binds large fragments too weakly. A star marks what is adsorbed. Each fragment is alone in its cell on a clean face, where a film that grows is crowded and rough. Energies are electronic, with no zero-point energy unless they say so. Against 9 binding energies of H, O and small molecules on Ru, Rh and Ir, derived from measurements, the mean absolute error was 0.33 eV (29% of the mean size) in rev-vdW-DF2, 0.49 (43%) in r²SCAN+rVV10, 0.33 (29%) in optB88-vdW and 0.29 (25%) in RPBE. In rev-vdW-DF2, all of them were too strong. RPBE's error is mostly that of NH₃ and two alkanes, which it binds too weakly or not at all. In rev-vdW-DF2, 7 differences between them of over 0.2 eV (0.61 on average) were 25% off, and 100% had the right sign. So rev-vdW-DF2 missed our pass mark (0.2 eV and 25%, with differences under 50% off and 85% right in sign). Trends between faces are barely tested. No measured case had a halogen, a precursor or a large ligand, or was on Mo or a compound. In all 26 whole reactions that were checked against tabulated enthalpies (of metal halides, carbonyls and RuO₄), all four methods put the way from the gaseous precursor to the film too far uphill, by a mean 1.6 to 1.9 eV a molecule (47% to 57% of the mean size). Their spread doesn't show this error, and how it's shared among the steps is unknown."], "members": [{"member": "CsCl-type RuSi(110)", "rev-vdW-DF2": 0.97, "r²SCAN+rVV10": 0.99, "optB88-vdW": 0.98, "RPBE": 1.2}, {"member": "Ru(0001)", "note": "Ru(chd)(CO)* has a ring that lies on the slab, and holds its Ru by only one carbon, so it's well on the way to splitting.", "rev-vdW-DF2": 0.1, "r²SCAN+rVV10": 0.14, "optB88-vdW": 0.07, "RPBE": -0.1}, {"member": "Ru(10-11)", "note": "Ru(chd)(CO)* has a ring that lies on the slab, and holds its Ru by only one carbon, so it's well on the way to splitting.", "rev-vdW-DF2": 0.04, "r²SCAN+rVV10": 0.02, "optB88-vdW": 0.07, "RPBE": 0.09}, {"member": "Ru(10-15)", "note": "Ru(chd)(CO)* has a ring that lies on the slab, and holds its Ru by only one carbon, so it's well on the way to splitting.", "rev-vdW-DF2": -0.29, "r²SCAN+rVV10": -0.26, "optB88-vdW": -0.36, "RPBE": -0.5}, {"member": "RuAl(100)", "rev-vdW-DF2": 0.67, "r²SCAN+rVV10": 1.11, "optB88-vdW": 0.46, "RPBE": 0.43}, {"member": "RuAl(110)", "rev-vdW-DF2": 0.63, "r²SCAN+rVV10": 0.73, "optB88-vdW": 0.63, "RPBE": 0.82}], "agreement": {"margin": 0.05, "all methods but RPBE": {"on_each_member's_sign": {"agree": 5, "disagree": 0, "too_close_to_tell": 1}, "on_each_pair's_order": {"agree": 12, "disagree": 2, "too_close_to_tell": 1}}, "all methods": {"on_each_member's_sign": {"agree": 4, "disagree": 1, "too_close_to_tell": 1}, "on_each_pair's_order": {"agree": 12, "disagree": 3}}, "r²SCAN+rVV10 against rev-vdW-DF2": {"on_each_member's_sign": {"agree": 5, "disagree": 0, "too_close_to_tell": 1}, "on_each_pair's_order": {"agree": 13, "disagree": 1, "too_close_to_tell": 1}, "mean_difference": 0.102, "mean_absolute_difference_as_percent_of_the_mean_size": 24.1, "mean_absolute_difference_in_changes_between_members_as_percent_of_their_mean_size": 29.2}, "optB88-vdW against rev-vdW-DF2": {"on_each_member's_sign": {"agree": 5, "disagree": 0, "too_close_to_tell": 1}, "on_each_pair's_order": {"agree": 13, "disagree": 0, "too_close_to_tell": 2}, "mean_difference": -0.045, "mean_absolute_difference_as_percent_of_the_mean_size": 13.0, "mean_absolute_difference_in_changes_between_members_as_percent_of_their_mean_size": 16.9}, "RPBE against rev-vdW-DF2": {"on_each_member's_sign": {"agree": 4, "disagree": 1, "too_close_to_tell": 1}, "on_each_pair's_order": {"agree": 13, "disagree": 1, "too_close_to_tell": 1}, "mean_difference": -0.03, "mean_absolute_difference_as_percent_of_the_mean_size": 41.5, "mean_absolute_difference_in_changes_between_members_as_percent_of_their_mean_size": 43.6}}}, {"quantity": "the barrier, as the rise from the reactants to the highest of them, the top and the products, in eV", "methods_and_checks": ["Plane-wave PAW DFT. rev-vdW-DF2 made the structures and vibrations, from starts that learned potentials proposed, and r²SCAN+rVV10, optB88-vdW and RPBE are single points on those structures. optB88-vdW is close kin to rev-vdW-DF2, so their agreement shows little, and RPBE has no dispersion, so it binds large fragments too weakly. A star marks what is adsorbed. Each fragment is alone in its cell on a clean face, where a film that grows is crowded and rough. Energies are electronic, with no zero-point energy unless they say so. Against 15 barriers of small molecules on Ru, Rh, Ir and NiAl, derived from measurements (three are those of functionals that match molecular beams, one of them RPBE), the mean absolute error was 0.41 eV (46% of the mean size) in rev-vdW-DF2, 0.50 (55%) in r²SCAN+rVV10, 0.35 (39%) in optB88-vdW and 0.16 (18%) in RPBE. On average rev-vdW-DF2 put the 7 from the gas 0.56 eV (77%) too low, the 5 splittings on the surface 0.29 eV (31%) too low and the 3 recombinations 0.28 eV (22%) too high. In rev-vdW-DF2, 29 differences between them of over 0.2 eV (0.87 on average) were 58% off, and 86% had the right sign. So rev-vdW-DF2 missed our pass mark (0.2 eV and 25%, with differences under 50% off and 85% right in sign). RPBE met it. Trends between faces are barely tested. No measured case had a halogen, a precursor or a large ligand, or was on Mo or a silicide. In all 26 whole reactions that were checked against tabulated enthalpies (of metal halides, carbonyls and RuO₄), all four methods put the way from the gaseous precursor to the film too far uphill, by a mean 1.6 to 1.9 eV a molecule (47% to 57% of the mean size). Their spread doesn't show this error, and how it's shared among the steps is unknown."], "members": [{"member": "CsCl-type RuSi(110)", "note": "On the lowest proposed path DFT couldn't converge this step's saddle, so the barrier is only an estimate, which may be too high or too low. ", "rev-vdW-DF2": 1.61, "r²SCAN+rVV10": 1.74, "optB88-vdW": 1.54, "RPBE": 1.67}, {"member": "Ru(0001)", "note": "Ru(chd)(CO)* has a ring that lies on the slab, and holds its Ru by only one carbon, so it's well on the way to splitting. ", "rev-vdW-DF2": 0.77, "r²SCAN+rVV10": 0.84, "optB88-vdW": 0.76, "RPBE": 0.84}, {"member": "Ru(10-11)", "note": "Ru(chd)(CO)* has a ring that lies on the slab, and holds its Ru by only one carbon, so it's well on the way to splitting. ", "rev-vdW-DF2": 1.35, "r²SCAN+rVV10": 1.43, "optB88-vdW": 1.26, "RPBE": 1.19}, {"member": "Ru(10-15)", "note": "Ru(chd)(CO)* has a ring that lies on the slab, and holds its Ru by only one carbon, so it's well on the way to splitting.", "rev-vdW-DF2": 0.65, "r²SCAN+rVV10": 0.72, "optB88-vdW": 0.64, "RPBE": 0.55}, {"member": "RuAl(100)", "note": "On the lowest proposed path DFT couldn't converge this step's saddle, so the barrier is only an estimate, which may be too high or too low.", "rev-vdW-DF2": 1.82, "r²SCAN+rVV10": 2.18, "optB88-vdW": 1.59, "RPBE": 1.55}, {"member": "RuAl(110)", "note": "On a rigid slab the saddle has no imaginary mode, so its lowest one is left out of the rates. ", "rev-vdW-DF2": 1.11, "r²SCAN+rVV10": 1.08, "optB88-vdW": 1.11, "RPBE": 1.4}], "agreement": {"margin": 0.05, "all methods but RPBE": {"on_each_member's_sign": {"agree": 6, "disagree": 0}, "on_each_pair's_order": {"agree": 14, "disagree": 0, "too_close_to_tell": 1}}, "all methods": {"on_each_member's_sign": {"agree": 6, "disagree": 0}, "on_each_pair's_order": {"agree": 13, "disagree": 2}}, "r²SCAN+rVV10 against rev-vdW-DF2": {"on_each_member's_sign": {"agree": 6, "disagree": 0}, "on_each_pair's_order": {"agree": 15, "disagree": 0}, "mean_difference": 0.113, "mean_absolute_difference_as_percent_of_the_mean_size": 10.1, "mean_absolute_difference_in_changes_between_members_as_percent_of_their_mean_size": 24.9}, "optB88-vdW against rev-vdW-DF2": {"on_each_member's_sign": {"agree": 6, "disagree": 0}, "on_each_pair's_order": {"agree": 14, "disagree": 0, "too_close_to_tell": 1}, "mean_difference": -0.0683, "mean_absolute_difference_as_percent_of_the_mean_size": 5.6, "mean_absolute_difference_in_changes_between_members_as_percent_of_their_mean_size": 16.8}, "RPBE against rev-vdW-DF2": {"on_each_member's_sign": {"agree": 6, "disagree": 0}, "on_each_pair's_order": {"agree": 13, "disagree": 2}, "mean_difference": -0.0183, "mean_absolute_difference_as_percent_of_the_mean_size": 13.0, "mean_absolute_difference_in_changes_between_members_as_percent_of_their_mean_size": 42.4}}}]}